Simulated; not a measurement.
{"formula": "BiGaO2S", "space_group": "P4mm", "property": "large polarons", "method": {"name": "r²SCAN, by Fröhlich's model and Feynman's solution of it, from the band masses, the Born charges and the vibrations at Γ", "program": "dft", "known_error": "In our tests on six simple semiconductors and halides, the electrons' coupling lay within 20% of the value that follows from measurements in five (listed by Devreese, arXiv:cond-mat/0004497) and was half of it in CuCl (whose measured phonon we took from memory), and holes, edges of d or f bands and compounds of Pb, Bi or Po weren't tested."}, "notes": ["Spin–orbit coupling is left out. Where an edge is made of the levels of Bi, other than s levels, it can change that carrier's mass severalfold, and the other values change with the mass.", "Masses are in electron masses, at the polar phonons' energy from each band edge, and α is the Fröhlich coupling. The model leaves out short-range forces, which can trap a carrier whatever its α.", "Here k is in the reciprocal vectors of the cell that is given."], "caution": "The crystal's structure or ground state is in some doubt; see the notes after the results.", "structure": {"cell": {"a": 3.781, "c": 5.647}, "sites": [["Bi", "1a", 0, 0, 0], ["Ga", "1b", 0.5, 0.5, 0.3658], ["O", "2c", 0.5, 0, 0.246], ["S", "1b", 0.5, 0.5, 0.7605]], "relaxed_in": "r²SCAN", "starting_structure": "a calculated one from the Open Quantum Materials Database"}, "values": {"electron_frohlich_coupling": 1.14, "electron_polaron_binding_meV": 57, "electron_polaron_mass_m_e": 0.39, "hole_frohlich_coupling": 1.94, "hole_polaron_binding_meV": 98, "hole_polaron_mass_m_e": 1.2, "mean_longitudinal_polar_phonon_meV": 49}, "ground_state": {"method": "r²SCAN", "program": "dft", "energy_above_hull_meV_per_atom": 73, "magnetic_order": "none"}, "notes_on_the_results": {"notes": ["ε∞ is 6.43 and ε₀ is 28.6, and 1/ε∞ − 1/ε₀, as a mean over directions, is 0.118. The longitudinal polar modes that screen most lie between 25 and 65 meV.", "Electrons, at Γ: the conductivity mass is 0.32, and α uses ⟨√m⟩² = 0.32. Summed over the polar modes, α is 1.14, and with a mean phonon of 49 meV the length √(ħ/2mω) is 15.6 Å. The polaron is bound by 56.5 meV, and its mass is 0.39.", "Holes, at X: the conductivity mass is 0.77, and α uses ⟨√m⟩² = 0.94. Summed over the polar modes, α is 1.94, and with a mean phonon of 49 meV the length √(ħ/2mω) is 9.1 Å. The polaron is bound by 98.1 meV, and its mass is 1.2. With the band's anisotropy, the coupling is taken to add to the polaron's mass as α = 2.38 would in a round band. By direction and band, the masses run from about 0.37 to 2.1 or more, so one mass stands for them only roughly. Another valley at a point near k = (0.36, 0.08, 0), 0.12 eV further from the gap, is left out.", "The remaining notes are on the crystal's structure and ground state.", "Spin–orbit coupling narrows the gap in r²SCAN little, if at all. In our tests on such compounds of Pb, Bi or Po, that gap was typically 20 to 30% narrower than HSE06's, which may itself be too wide."]}, "run_times": {"this_property": ["r²SCAN DFPT Γ-point phonons, permittivity and Born charges with their ground state (5 atoms, 245 k-points, further k-points of its own for the field's response): 53 s on 4 vCPUs (Intel Xeon).", "r²SCAN single point with band energies, 5 runs (5 atoms, 100 k-points): from 4 s to 8 s (both of those: bands at 10 k-points) on 4 vCPUs, summing to 26 s.", "Together these used 5.3 vCPU-minutes."]}}